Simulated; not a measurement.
{"formula": "Ca3Pd3Au", "space_group": "Cmcm", "property": "relaxed structure and formation energy", "method": {"name": "r²SCAN", "program": "dft", "known_error": "On alloys and other crystals with few anions or none in our tests, it missed measured formation enthalpies by 0.05 eV per atom and volumes by 1.5% on average. Its competing phases and elements may have used any of our builds. Put on one zero, their energies agreed within 0.13 meV per atom in nine of ten, but about one magnetic run in fifty ended in another state."}, "notes": ["A learned potential took the relaxation's first steps, and DFT finished it. No distortion of lower symmetry was looked for, except any that an order of spins or orbitals brings, so the crystal may be unstable against one.", "The values with spin–orbit coupling rest on a further run, with no atom moved. All the others leave it out.", "The hull is built from a list of measured and predicted phases of these elements, in the same method. Most of those were relaxed by a learned potential and then loosely by DFT, which in a few left the potential's cell as it was.", "In our tests the cohesive energies of 22 transition metals missed by 0.4 eV per atom on average, and a compound carries its elements' errors in proportion.", "The states at the Fermi level are averaged over about 0.1 eV.", "A label such as Ca1 counts that element's sites, in the structure's order.", "The formation energy is relative to fcc Ca, fcc Pd (ferromagnetic in r²SCAN, unlike the real metal; the moments lower that metal by about 10 meV per Pd atom) and fcc Au.", "Our list of phases has no other structure of this formula, so none was compared."], "structure": {"cell": {"a": 4.331, "b": 10.283, "c": 13.991}, "sites": [["Ca", "4c", 0, 0.0232, 0.25], ["Ca", "8f", 0, 0.3027, 0.0996], ["Pd", "4c", 0, 0.7394, 0.25], ["Pd", "8f", 0, 0.4079, 0.5949], ["Au", "4a", 0, 0, 0]], "relaxed_in": "r²SCAN", "before_relaxation": {"source": "a calculated one from the Alexandria database", "space_group": "Cmcm", "cell": {"a": 4.372, "b": 10.356, "c": 14.078}, "sites": [["Ca", "4c", 0, 0.0254, 0.25], ["Ca", "8f", 0, 0.3037, 0.0997], ["Pd", "4c", 0, 0.7431, 0.25], ["Pd", "8f", 0, 0.4067, 0.5956], ["Au", "4a", 0, 0, 0]]}}, "values": {"formation_energy_eV_per_atom": -0.711, "energy_above_hull_meV_per_atom": 44, "cohesive_energy_eV_per_atom": 3.85, "band_gap_eV": 0.0, "states_at_fermi_level_per_eV_per_atom": 0.36, "unenhanced_sommerfeld_coefficient_mJ_per_K2_per_mol_of_atoms": 0.85, "density_g_per_cm3": 6.78, "volume_Å3_per_atom": 22.25, "magnetic_order": "none", "formation_energy_with_spin_orbit_eV_per_atom": -0.709, "band_gap_with_spin_orbit_eV": 0.0, "states_at_fermi_level_with_spin_orbit_per_eV_per_atom": 0.37, "dimensions_of_bonding": 3, "is_polar": false, "nearest_neighbours_Å": {"Pd–Pd": 2.65, "Pd–Au": 2.71, "Ca–Pd": 2.92}, "neighbours": {"Ca1": "7 Pd (1 at 2.92, 2 at 3.10 and 4 at 3.15 Å), 2 Au at 3.51 Å and 6 Ca (2 at 3.56 and 4 at 3.78 Å)", "Ca2": "6 Pd at 2.93 to 3.09 Å, 3 Au (2 at 3.28 and 1 at 3.41 Å) and 5 Ca (1 at 3.56, 2 at 3.69 and 2 at 3.78 Å)", "Pd1": "2 Pd at 2.65 Å (110° apart) and 7 Ca (1 at 2.92, 4 at 3.09 and 2 at 3.10 Å)", "Pd2": "1 Pd at 2.65 Å, 2 Au at 2.71 Å and 6 Ca at 2.93 to 3.15 Å", "Au": "4 Pd at 2.71 Å and 8 Ca (4 at 3.28, 2 at 3.41 and 2 at 3.51 Å)"}, "lowest_mixture_of_other_formulas": [{"formula": "Ca2PdAu", "space_group": "P2_1/m", "share_of_atoms": 0.571, "formation_energy_eV_per_atom": -0.785, "structure_is_from": "Alexandria"}, {"formula": "CaPd2", "space_group": "Fd-3m", "share_of_atoms": 0.429, "formation_energy_eV_per_atom": -0.716, "structure_is_from": "the Materials Project"}], "energy_above_that_mixture_meV_per_atom": 44}, "notes_on_the_results": {"notes": ["No lower state came from starting with parallel or opposed spins."]}, "run_times": {"relaxation_and_ground_state": ["The learned potential PET-MAD, first guess at the structure, which DFT may not use (14 atoms): 20 s on 4 vCPUs (AMD EPYC).", "r²SCAN single point, 3 runs (14 atoms): from 22 s (120 k-points, light settings) to 28 s (40 k-points, spin-polarised) on 4 vCPUs (Intel Xeon), summing to 73 s.", "r²SCAN single point, 9 runs: from 8 s (14 atoms, 288 k-points) to 62 s (28 atoms, 64 k-points, spin-polarised, light settings) on 16 vCPUs, summing to 3.6 min.", "r²SCAN relaxation, 2 runs (14 atoms, 5 steps): 34 s (180 k-points) and 36 s (288 k-points) on 16 vCPUs (Intel Xeon).", "r²SCAN single point with band energies (14 atoms, 160 k-points, bands at 147 k-points): 36 s on 16 vCPUs (Intel Xeon).", "r²SCAN single point with density of states (14 atoms, 96 k-points, 768-point k-mesh for the density of states): 26 s on 16 vCPUs (Intel Xeon).", "r²SCAN+SOC single point with density of states (14 atoms, 96 k-points, 768-point k-mesh for the density of states): 1.8 min on 16 vCPUs (Intel Xeon).", "Together these used 2.1 vCPU-hours."]}}